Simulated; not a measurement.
{"material": "amorphous Er₀.₆Sc₀.₄O₁.₅ on InAlAs₂", "family": "amorphous insulators on silicon, germanium and other cubic channels", "design": {"channel": "InAlAs2", "host": "Er", "guest": "Sc", "share": 0.4, "nitrogen": 0}, "what": "one periodic stack of amorphous Er₀.₆Sc₀.₄O₁.₅ and InAlAs₂(001), with two interfaces", "formula": "Al24Er34In24Sc22As40O96", "method": "A stack is periodic, with two abrupt interfaces on InAlAs₂(001), and has no native oxide, interlayer, hydrogen or fixed charge. Both of the channel's faces end in Al and In. The insulator has just enough extra anions to take the electrons of the faces' cut bonds. The channel is an unstrained, ordered cell of eight atoms, and not a random alloy. The insulator was melted and quenched between the faces by the learned potential PET-MAD, with every mass set to 25 u, under restraints that keep the channel whole, its back bonds free of anions, the anions apart and the film unpolarised. Then r²SCAN relaxed it for up to about eight steps at one k-point, with the channel's inner planes held, and lined up the two sides by the potentials at their atoms. The insulator's edges are medians over 6 cells of the glass alone, which PET-MAD quenched and r²SCAN relaxed. They are from PBE0 with 1/ε∞ of exact exchange, in one snapshot of PET-MAD's zero-point and 300 K vibrations. The channel's edges are HSE06's at r²SCAN's lattice, with the valence edge raised as spin–orbit coupling raises r²SCAN's. The code is our DFT code, but for the channel's lattice and spin–orbit shift and the glass's ε∞, which are VASP's.", "check_against_measurements": {"summary": "This method failed its check, against internal photoemission from one group on 12 channels and photoemission from seven groups on silicon. Between channels, a change in the insulator's conduction edge over the channel's valence edge was 0.68 eV off (root mean square), where 0.5 was allowed and predicting no change gives 0.70. A change of insulator was 0.69 eV off for electrons, against 0.64, and 0.87 for holes, against 0.92. Without silica, both were about twice as far off as predicting no change. Against internal photoemission, the conduction edges of insulators other than silica lay 0.5 eV too low on silicon, on average, and 0.5 eV too high on germanium. Barriers for holes were 0.7 eV too high on average, and Al₂O₃'s and HfO₂'s on silicon 0.9 to 2.3 eV too high. Nine of the alloy channels weren't compared, SiGe among them. The channel's gap, which the barrier for electrons subtracts, is unchecked, as are the density, the permittivity and the bonds.", "properties": {}}, "known_limit": "Where our DFT code holds a lanthanide's 4f shell in the core, it uses pslibrary's PAW files with an added f projector. That projector was set by agreement with VASP, so a repeat in VASP isn't wholly independent.", "caveats": ["The potential feels no long-range field, and it sets where the ions near the interface end up, and so the interface's dipole. Melting eight pairs again in r²SCAN moved their mean barriers by up to 0.7 eV, and the standard errors leave that out.", "A stack has a gap if r²SCAN gives it over 0.3 eV at its one k-point. The others are averaged in, and the mean is unsound if they are the majority.", "The learned potential treated Er as Y. DFT has Er with its 4f shell in the core, so the edges leave out any 4f levels.", "By our own rule, a cell is partly crystallised if its cations' strongest Bragg peak is over half a perfect crystal's. Glassy ones have 0.15 to 0.4 of it, and some lie between.", "The hybrid's gaps of these glasses can miss those of real films by about 2 eV either way. Silica's is 9.9 eV against a measured 8.9 (Afanas'ev and Stesmans, 2000)."], "this_stack": {"electron_barrier_ev": 1.797, "hole_barrier_ev": 2.611, "r2scan_gap_at_one_k_point_ev": 1.927}, "mean_of_all_stacks": {"electron_barrier_ev": 1.791, "hole_barrier_ev": 2.616, "percent_with_a_gap": 100.0}, "partly_crystallised": false, "strongest_bragg_peak_of_the_cations": 0.465, "mean_atom_of_the_channel_faces": {"bonds_to_insulator_anions": 2.188, "bonds_to_insulator_cations": 0.062, "bonds_along_the_face": 0.0, "share_with_under_four_bonds": 0.062}, "largest_force_left_ev_angstrom": 0.082, "quench_ps": 13.8, "structure_from_learned_potential": {"lattice_angstrom": [[11.771, 0.0, 0.0], [0.0, 11.771, 0.0], [0.0, 0.0, 32.298]], "sites_fractional": [["Al", 0.9821, 0.9467, 0.4855], ["In", 0.2645, 0.2696, 0.4529], ["Al", 0.0104, 0.5124, 0.4517], ["In", 0.2239, 0.7319, 0.4427], ["Al", 0.5256, 0.0075, 0.4607], ["In", 0.7326, 0.2361, 0.4542], ["Al", 0.4898, 0.4577, 0.4633], ["In", 0.7592, 0.7723, 0.452], ["As", 0.1115, 0.3712, 0.4073], ["As", 0.3912, 0.1219, 0.4149], ["As", 0.0944, 0.8883, 0.4155], ["As", 0.4004, 0.6208, 0.4134], ["As", 0.6093, 0.3718, 0.4103], ["As", 0.8976, 0.1281, 0.415], ["As", 0.6081, 0.8764, 0.4081], ["As", 0.8855, 0.6335, 0.4093], ["Al", 0.9956, 0.2468, 0.3642], ["In", 0.2472, 0.0008, 0.368], ["Al", 0.0006, 0.7565, 0.3644], ["In", 0.2543, 0.5014, 0.3657], ["Al", 0.4967, 0.2444, 0.3644], ["In", 0.7563, 0.0076, 0.3672], ["Al", 0.4988, 0.748, 0.3641], ["In", 0.7504, 0.5019, 0.3652], ["As", 0.1142, 0.125, 0.3189], ["As", 0.3858, 0.375, 0.3189], ["As", 0.1142, 0.625, 0.3189], ["As", 0.3858, 0.875, 0.3189], ["As", 0.6142, 0.125, 0.3189], ["As", 0.8858, 0.375, 0.3189], ["As", 0.6142, 0.625, 0.3189], ["As", 0.8858, 0.875, 0.3189], ["Al", 0.0, 0.0, 0.2733], ["In", 0.25, 0.25, 0.2733], ["Al", 0.0, 0.5, 0.2733], ["In", 0.25, 0.75, 0.2733], ["Al", 0.5, 0.0, 0.2733], ["In", 0.75, 0.25, 0.2733], ["Al", 0.5, 0.5, 0.2733], ["In", 0.75, 0.75, 0.2733], ["As", 0.1142, 0.375, 0.2278], ["As", 0.3858, 0.125, 0.2278], ["As", 0.1142, 0.875, 0.2278], ["As", 0.3858, 0.625, 0.2278], ["As", 0.6142, 0.375, 0.2278], ["As", 0.8858, 0.125, 0.2278], ["As", 0.6142, 0.875, 0.2278], ["As", 0.8858, 0.625, 0.2278], ["Al", 0.0, 0.25, 0.1822], ["In", 0.25, 0.0, 0.1822], ["Al", 0.0, 0.75, 0.1822], ["In", 0.25, 0.5, 0.1822], ["Al", 0.5, 0.25, 0.1822], ["In", 0.75, 0.0, 0.1822], ["Al", 0.5, 0.75, 0.1822], ["In", 0.75, 0.5, 0.1822], ["As", 0.1142, 0.125, 0.1367], ["As", 0.3858, 0.375, 0.1367], ["As", 0.1142, 0.625, 0.1367], ["As", 0.3858, 0.875, 0.1367], ["As", 0.6142, 0.125, 0.1367], ["As", 0.8858, 0.375, 0.1367], ["As", 0.6142, 0.625, 0.1367], ["As", 0.8858, 0.875, 0.1367], ["Al", 0.9943, 0.0061, 0.0899], ["In", 0.2546, 0.248, 0.0898], ["Al", 0.001, 0.4973, 0.0907], ["In", 0.254, 0.7526, 0.0904], ["Al", 0.4993, 0.9974, 0.0897], ["In", 0.7576, 0.2428, 0.089], ["Al", 0.4977, 0.5015, 0.0931], ["In", 0.7557, 0.7513, 0.0876], ["As", 0.118, 0.3765, 0.0438], ["As", 0.3946, 0.125, 0.0423], ["As", 0.1254, 0.8934, 0.0477], ["As", 0.3986, 0.6278, 0.0451], ["As", 0.6176, 0.3837, 0.0493], ["As", 0.8752, 0.1098, 0.0384], ["As", 0.6086, 0.8717, 0.0402], ["As", 0.904, 0.6274, 0.0416], ["Al", 0.0007, 0.2426, 0.9992], ["In", 0.2367, 0.0255, 0.993], ["Al", 0.0439, 0.7558, 0.9997], ["In", 0.2327, 0.5393, 0.0048], ["Al", 0.5282, 0.2527, 0.001], ["In", 0.6897, 0.0061, 0.9831], ["Al", 0.5229, 0.7249, 0.9919], ["In", 0.7338, 0.5244, 0.0048], ["O", 0.4281, 0.3455, 0.5956], ["O", 0.6533, 0.2125, 0.8902], ["O", 0.8732, 0.1452, 0.9176], ["O", 0.4386, 0.7716, 0.9513], ["O", 0.0905, 0.289, 0.7117], ["Sc", 0.2738, 0.7813, 0.9331], ["Sc", 0.8002, 0.0808, 0.7773], ["O", 0.818, 0.9495, 0.8178], ["O", 0.2629, 0.4625, 0.9493], ["Er", 0.772, 0.0971, 0.671], ["O", 0.3233, 0.8772, 0.581], ["O", 0.7429, 0.4497, 0.9456], ["O", 0.1436, 0.65, 0.5607], ["Sc", 0.6878, 0.5866, 0.9084], ["O", 0.1016, 0.1533, 0.9734], ["O", 0.9213, 0.3777, 0.6411], ["Er", 0.0536, 0.6893, 0.8676], ["O", 0.0563, 0.0756, 0.8742], ["Sc", 0.2218, 0.5457, 0.766], ["O", 0.0556, 0.8853, 0.7747], ["O", 0.8638, 0.6217, 0.9081], ["O", 0.6313, 0.8698, 0.7478], ["O", 0.2606, 0.4588, 0.7105], ["Sc", 0.9266, 0.4655, 0.9216], ["O", 0.3776, 0.2038, 0.7657], ["Sc", 0.9502, 0.216, 0.8708], ["O", 0.6351, 0.1492, 0.7842], ["Sc", 0.0176, 0.7287, 0.7598], ["Er", 0.0615, 0.4749, 0.6849], ["Er", 0.758, 0.5399, 0.7564], ["Sc", 0.8375, 0.7903, 0.9202], ["O", 0.637, 0.0292, 0.5771], ["Er", 0.3079, 0.7683, 0.8283], ["O", 0.3619, 0.6292, 0.778], ["O", 0.8295, 0.1725, 0.833], ["Er", 0.5471, 0.2703, 0.7392], ["Er", 0.9913, 0.9969, 0.9369], ["O", 0.3976, 0.1263, 0.8532], ["O", 0.8205, 0.3944, 0.7944], ["O", 0.1767, 0.212, 0.5041], ["O", 0.8456, 0.9079, 0.5711], ["O", 0.3578, 0.879, 0.8847], ["O", 0.3558, 0.4831, 0.848], ["O", 0.3012, 0.749, 0.5017], ["O", 0.3581, 0.408, 0.4786], ["Er", 0.3483, 0.3061, 0.8261], ["O", 0.1285, 0.5898, 0.4676], ["O", 0.6334, 0.4989, 0.8621], ["O", 0.6882, 0.4671, 0.5827], ["Sc", 0.7003, 0.8706, 0.6004], ["O", 0.9464, 0.8499, 0.8789], ["Sc", 0.7964, 0.3567, 0.6868], ["O", 0.9831, 0.8172, 0.702], ["Sc", 0.1968, 0.8029, 0.5484], ["O", 0.9112, 0.4499, 0.7227], ["O", 0.2053, 0.3725, 0.7841], ["O", 0.9554, 0.0736, 0.5151], ["Sc", 0.7665, 0.2753, 0.9365], ["O", 0.5801, 0.9869, 0.9266], ["Er", 0.6956, 0.7984, 0.8134], ["Sc", 0.4683, 0.9792, 0.567], ["O", 0.4022, 0.1284, 0.5759], ["O", 0.8462, 0.9953, 0.7229], ["Sc", 0.2565, 0.2939, 0.7312], ["Er", 0.2581, 0.2454, 0.5643], ["Er", 0.8173, 0.2967, 0.5895], ["O", 0.1562, 0.8783, 0.8465], ["O", 0.1194, 0.651, 0.8052], ["Er", 0.5058, 0.1865, 0.6328], ["O", 0.907, 0.5704, 0.557], ["Er", 0.0583, 0.4771, 0.584], ["Er", 0.7339, 0.0383, 0.8766], ["O", 0.9313, 0.3341, 0.9653], ["O", 0.1146, 0.6307, 0.7209], ["Sc", 0.5226, 0.8375, 0.8934], ["Er", 0.0609, 0.2159, 0.6478], ["Er", 0.7908, 0.8115, 0.7094], ["O", 0.5264, 0.3736, 0.8002], ["O", 0.9845, 0.106, 0.7777], ["O", 0.6385, 0.0936, 0.475], ["O", 0.9168, 0.4347, 0.4829], ["O", 0.1569, 0.1153, 0.6004], ["Er", 0.2625, 0.5555, 0.5162], ["Er", 0.9582, 0.2987, 0.7631], ["Sc", 0.5493, 0.9454, 0.6875], ["Er", 0.9902, 0.2586, 0.5022], ["O", 0.5716, 0.4829, 0.5069], ["O", 0.9568, 0.8202, 0.9645], ["Er", 0.7652, 0.525, 0.5196], ["Sc", 0.0188, 0.9917, 0.7287], ["O", 0.6864, 0.6919, 0.5034], ["Er", 0.4135, 0.7374, 0.6224], ["Er", 0.5032, 0.7407, 0.5164], ["O", 0.6116, 0.6397, 0.7825], ["Er", 0.4864, 0.7388, 0.7454], ["O", 0.994, 0.3033, 0.5651], ["O", 0.1634, 0.6893, 0.9781], ["O", 0.4181, 0.6103, 0.5545], ["O", 0.2337, 0.3064, 0.8855], ["O", 0.4876, 0.9312, 0.505], ["Er", 0.9421, 0.7309, 0.5844], ["Sc", 0.1043, 0.7444, 0.6665], ["Er", 0.6938, 0.3272, 0.8353], ["O", 0.5888, 0.1131, 0.6944], ["Sc", 0.2327, 0.4889, 0.8904], ["O", 0.4072, 0.2819, 0.6831], ["Er", 0.242, 0.0228, 0.8813], ["O", 0.7993, 0.9526, 0.9353], ["Sc", 0.5153, 0.4731, 0.5698], ["O", 0.6894, 0.7584, 0.8871], ["O", 0.0812, 0.859, 0.6114], ["Er", 0.2459, 0.9715, 0.6377], ["O", 0.4835, 0.7116, 0.8505], ["O", 0.7883, 0.2408, 0.5203], ["O", 0.4865, 0.5573, 0.6314], ["O", 0.2057, 0.4192, 0.5509], ["O", 0.7733, 0.7208, 0.6153], ["O", 0.5135, 0.7726, 0.6783], ["O", 0.8305, 0.2214, 0.721], ["O", 0.6363, 0.6477, 0.9702], ["O", 0.5477, 0.8084, 0.5791], ["Sc", 0.501, 0.5515, 0.8251], ["Er", 0.2549, 0.2766, 0.9502], ["Sc", 0.007, 0.9557, 0.8286], ["O", 0.701, 0.9236, 0.6599], ["O", 0.3995, 0.8781, 0.7798], ["O", 0.6569, 0.4168, 0.7126], ["O", 0.0602, 0.8783, 0.5247], ["O", 0.1196, 0.0522, 0.6831], ["O", 0.6449, 0.1837, 0.9759], ["Er", 0.4913, 0.1437, 0.9161], ["O", 0.0619, 0.5087, 0.8883], ["O", 0.2287, 0.6742, 0.8884], ["Er", 0.0048, 0.01, 0.5791], ["O", 0.7466, 0.6365, 0.6981], ["O", 0.1747, 0.9238, 0.9406], ["Er", 0.4834, 0.0362, 0.8005], ["O", 0.4376, 0.9991, 0.6442], ["O", 0.8399, 0.9075, 0.48], ["Er", 0.6725, 0.588, 0.6423], ["O", 0.8549, 0.3543, 0.8846], ["O", 0.8478, 0.715, 0.7732], ["O", 0.4419, 0.2854, 0.9594], ["O", 0.3163, 0.1006, 0.9381], ["Er", 0.349, 0.4297, 0.6505], ["O", 0.5918, 0.9413, 0.8438], ["O", 0.6996, 0.2567, 0.6406], ["O", 0.2654, 0.7906, 0.6609], ["O", 0.1697, 0.3747, 0.6336], ["O", 0.9032, 0.1295, 0.6208], ["Er", 0.7598, 0.0425, 0.5242], ["O", 0.0346, 0.6134, 0.6364]]}, "structure_after_r2scan": {"lattice_angstrom": [[11.771, 0.0, 0.0], [0.0, 11.771, 0.0], [0.0, 0.0, 32.298]], "sites_fractional": [["Al", 0.9757, 0.9378, 0.4868], ["In", 0.261, 0.2673, 0.4551], ["Al", 0.0066, 0.5069, 0.4543], ["In", 0.2223, 0.7251, 0.4447], ["Al", 0.5226, 0.0058, 0.4617], ["In", 0.7307, 0.2321, 0.4555], ["Al", 0.4947, 0.4441, 0.4668], ["In", 0.7521, 0.7655, 0.4534], ["As", 0.1098, 0.3692, 0.4085], ["As", 0.3889, 0.1214, 0.4157], ["As", 0.0928, 0.8819, 0.4169], ["As", 0.4, 0.6174, 0.4149], ["As", 0.609, 0.3668, 0.4103], ["As", 0.8956, 0.1264, 0.4152], ["As", 0.6057, 0.8748, 0.409], ["As", 0.8837, 0.6303, 0.411], ["Al", 0.9939, 0.2458, 0.3647], ["In", 0.245, 0.9985, 0.3689], ["Al", 0.9983, 0.7535, 0.3652], ["In", 0.2534, 0.4996, 0.3667], ["Al", 0.4952, 0.2428, 0.3646], ["In", 0.7548, 0.0056, 0.3678], ["Al", 0.4964, 0.7458, 0.3649], ["In", 0.7492, 0.4998, 0.3659], ["As", 0.1142, 0.125, 0.3189], ["As", 0.3858, 0.375, 0.3189], ["As", 0.1142, 0.625, 0.3189], ["As", 0.3858, 0.875, 0.3189], ["As", 0.6142, 0.125, 0.3189], ["As", 0.8858, 0.375, 0.3189], ["As", 0.6142, 0.625, 0.3189], ["As", 0.8858, 0.875, 0.3189], ["Al", 0.0, 0.0, 0.2733], ["In", 0.25, 0.25, 0.2733], ["Al", 0.0, 0.5, 0.2733], ["In", 0.25, 0.75, 0.2733], ["Al", 0.5, 0.0, 0.2733], ["In", 0.75, 0.25, 0.2733], ["Al", 0.5, 0.5, 0.2733], ["In", 0.75, 0.75, 0.2733], ["As", 0.1142, 0.375, 0.2278], ["As", 0.3858, 0.125, 0.2278], ["As", 0.1142, 0.875, 0.2278], ["As", 0.3858, 0.625, 0.2278], ["As", 0.6142, 0.375, 0.2278], ["As", 0.8858, 0.125, 0.2278], ["As", 0.6142, 0.875, 0.2278], ["As", 0.8858, 0.625, 0.2278], ["Al", 0.0, 0.25, 0.1822], ["In", 0.25, 0.0, 0.1822], ["Al", 0.0, 0.75, 0.1822], ["In", 0.25, 0.5, 0.1822], ["Al", 0.5, 0.25, 0.1822], ["In", 0.75, 0.0, 0.1822], ["Al", 0.5, 0.75, 0.1822], ["In", 0.75, 0.5, 0.1822], ["As", 0.1142, 0.125, 0.1367], ["As", 0.3858, 0.375, 0.1367], ["As", 0.1142, 0.625, 0.1367], ["As", 0.3858, 0.875, 0.1367], ["As", 0.6142, 0.125, 0.1367], ["As", 0.8858, 0.375, 0.1367], ["As", 0.6142, 0.625, 0.1367], ["As", 0.8858, 0.875, 0.1367], ["Al", 0.9957, 0.0038, 0.0892], ["In", 0.2542, 0.248, 0.09], ["Al", 0.9996, 0.498, 0.0902], ["In", 0.254, 0.7521, 0.0904], ["Al", 0.5004, 0.9956, 0.089], ["In", 0.7579, 0.2418, 0.0888], ["Al", 0.4984, 0.5002, 0.0925], ["In", 0.7543, 0.7519, 0.0872], ["As", 0.1146, 0.3737, 0.044], ["As", 0.3916, 0.1223, 0.0426], ["As", 0.124, 0.8879, 0.0462], ["As", 0.3951, 0.6257, 0.0448], ["As", 0.616, 0.3794, 0.0486], ["As", 0.8739, 0.106, 0.038], ["As", 0.6067, 0.8668, 0.0384], ["As", 0.9008, 0.6276, 0.0406], ["Al", 0.0001, 0.2387, 0.9993], ["In", 0.2359, 0.02, 0.9921], ["Al", 0.0404, 0.7521, 0.9974], ["In", 0.2298, 0.535, 0.0043], ["Al", 0.5265, 0.2455, 0.001], ["In", 0.694, 0.9985, 0.9806], ["Al", 0.5169, 0.7184, 0.9904], ["In", 0.7312, 0.5211, 0.004], ["O", 0.4282, 0.3352, 0.5981], ["O", 0.6462, 0.2083, 0.8898], ["O", 0.8662, 0.14, 0.9181], ["O", 0.4315, 0.7643, 0.9499], ["O", 0.0884, 0.2875, 0.7125], ["Sc", 0.2653, 0.7758, 0.9304], ["Sc", 0.7906, 0.0611, 0.7794], ["O", 0.808, 0.9357, 0.8208], ["O", 0.2625, 0.4545, 0.9497], ["Er", 0.7626, 0.0945, 0.6692], ["O", 0.3145, 0.8729, 0.5832], ["O", 0.7427, 0.4453, 0.9449], ["O", 0.1504, 0.6397, 0.5633], ["Sc", 0.6892, 0.5832, 0.9078], ["O", 0.0998, 0.1489, 0.9728], ["O", 0.9224, 0.3699, 0.6391], ["Er", 0.0439, 0.6536, 0.8643], ["O", 0.0491, 0.0664, 0.8758], ["Sc", 0.216, 0.5436, 0.7636], ["O", 0.0355, 0.8723, 0.7729], ["O", 0.8682, 0.6126, 0.9062], ["O", 0.6267, 0.8579, 0.7466], ["O", 0.2528, 0.4575, 0.7077], ["Sc", 0.9226, 0.4529, 0.9218], ["O", 0.3767, 0.196, 0.7666], ["Sc", 0.9382, 0.2036, 0.869], ["O", 0.6265, 0.1324, 0.7816], ["Sc", 0.0, 0.716, 0.7574], ["Er", 0.055, 0.4678, 0.6834], ["Er", 0.7462, 0.5285, 0.7541], ["Sc", 0.8475, 0.7849, 0.9143], ["O", 0.6278, 0.0234, 0.5761], ["Er", 0.3086, 0.771, 0.827], ["O", 0.3522, 0.6314, 0.7781], ["O", 0.8129, 0.1607, 0.8336], ["Er", 0.5428, 0.2584, 0.7401], ["Er", 0.9905, 0.999, 0.9377], ["O", 0.397, 0.1208, 0.8539], ["O", 0.8124, 0.3815, 0.7917], ["O", 0.1714, 0.211, 0.5063], ["O", 0.8392, 0.9051, 0.5719], ["O", 0.353, 0.874, 0.8843], ["O", 0.3621, 0.4752, 0.8499], ["O", 0.2979, 0.7441, 0.5041], ["O", 0.3588, 0.4026, 0.4804], ["Er", 0.3539, 0.3012, 0.8258], ["O", 0.1258, 0.5836, 0.4704], ["O", 0.6367, 0.4953, 0.8609], ["O", 0.6786, 0.4864, 0.5859], ["Sc", 0.6916, 0.8713, 0.6001], ["O", 0.9648, 0.8223, 0.8726], ["Sc", 0.7851, 0.3606, 0.6814], ["O", 0.9665, 0.8074, 0.6997], ["Sc", 0.1898, 0.7948, 0.55], ["O", 0.9017, 0.4479, 0.7198], ["O", 0.2229, 0.3755, 0.7838], ["O", 0.9533, 0.0662, 0.5161], ["Sc", 0.7594, 0.2683, 0.9361], ["O", 0.5798, 0.9833, 0.9253], ["Er", 0.6847, 0.7911, 0.812], ["Sc", 0.4572, 0.9767, 0.568], ["O", 0.3844, 0.1207, 0.581], ["O", 0.8304, 0.9874, 0.7219], ["Sc", 0.257, 0.2935, 0.7309], ["Er", 0.2421, 0.2412, 0.5675], ["Er", 0.8236, 0.2818, 0.5892], ["O", 0.176, 0.9026, 0.836], ["O", 0.0998, 0.6345, 0.8021], ["Er", 0.4964, 0.1838, 0.6343], ["O", 0.9054, 0.5723, 0.5575], ["Er", 0.0557, 0.4744, 0.5834], ["Er", 0.7232, 0.031, 0.8761], ["O", 0.9266, 0.3269, 0.9656], ["O", 0.1045, 0.6245, 0.7185], ["Sc", 0.5188, 0.8324, 0.8928], ["Er", 0.0498, 0.2092, 0.6495], ["Er", 0.7779, 0.7986, 0.7061], ["O", 0.5266, 0.3624, 0.8016], ["O", 0.9684, 0.1015, 0.7757], ["O", 0.6364, 0.09, 0.4768], ["O", 0.9132, 0.4281, 0.4855], ["O", 0.1435, 0.1093, 0.6019], ["Er", 0.2629, 0.5479, 0.5166], ["Er", 0.9426, 0.2888, 0.757], ["Sc", 0.544, 0.9427, 0.6894], ["Er", 0.9858, 0.2508, 0.5026], ["O", 0.5882, 0.4402, 0.5084], ["O", 0.9571, 0.8203, 0.9619], ["Er", 0.7603, 0.5223, 0.5224], ["Sc", 0.0021, 0.9817, 0.7275], ["O", 0.6737, 0.6803, 0.5037], ["Er", 0.3997, 0.7431, 0.6266], ["Er", 0.4962, 0.7406, 0.5174], ["O", 0.6026, 0.6304, 0.7808], ["Er", 0.4824, 0.731, 0.745], ["O", 0.9963, 0.3005, 0.5641], ["O", 0.1595, 0.6833, 0.9761], ["O", 0.43, 0.5885, 0.5431], ["O", 0.2439, 0.298, 0.8859], ["O", 0.4799, 0.9303, 0.5059], ["Er", 0.9326, 0.7274, 0.5877], ["Sc", 0.096, 0.7392, 0.6667], ["Er", 0.6917, 0.3229, 0.8358], ["O", 0.584, 0.1114, 0.693], ["Sc", 0.2361, 0.4782, 0.8905], ["O", 0.4013, 0.2797, 0.6838], ["Er", 0.2411, 0.0225, 0.8809], ["O", 0.8022, 0.9445, 0.9304], ["Sc", 0.5144, 0.4594, 0.5683], ["O", 0.6913, 0.7524, 0.8855], ["O", 0.0737, 0.8522, 0.6115], ["Er", 0.2366, 0.9703, 0.6379], ["O", 0.4827, 0.7093, 0.8491], ["O", 0.7905, 0.229, 0.5225], ["O", 0.458, 0.5616, 0.6285], ["O", 0.2095, 0.4169, 0.5541], ["O", 0.7705, 0.7275, 0.6201], ["O", 0.5138, 0.7623, 0.6776], ["O", 0.8391, 0.2199, 0.7098], ["O", 0.6298, 0.64, 0.969], ["O", 0.5383, 0.7981, 0.5814], ["Sc", 0.501, 0.546, 0.8254], ["Er", 0.2572, 0.2698, 0.9499], ["Sc", 0.0132, 0.9411, 0.8286], ["O", 0.6907, 0.9219, 0.6596], ["O", 0.4036, 0.8716, 0.7787], ["O", 0.6514, 0.3975, 0.7163], ["O", 0.0518, 0.8689, 0.5263], ["O", 0.1045, 0.0452, 0.6824], ["O", 0.6422, 0.1762, 0.9756], ["Er", 0.4882, 0.1388, 0.9158], ["O", 0.0624, 0.4845, 0.8887], ["O", 0.2178, 0.6701, 0.884], ["Er", 0.9989, 0.0021, 0.5792], ["O", 0.7251, 0.6209, 0.6957], ["O", 0.1708, 0.9215, 0.938], ["Er", 0.4751, 0.0321, 0.801], ["O", 0.4277, 0.9893, 0.6471], ["O", 0.8323, 0.9012, 0.4822], ["Er", 0.6436, 0.6094, 0.6392], ["O", 0.8487, 0.3448, 0.8835], ["O", 0.8301, 0.7054, 0.769], ["O", 0.441, 0.2782, 0.959], ["O", 0.3164, 0.0949, 0.9384], ["Er", 0.3391, 0.4232, 0.6483], ["O", 0.5841, 0.9354, 0.8429], ["O", 0.6928, 0.2524, 0.6373], ["O", 0.2555, 0.7952, 0.6638], ["O", 0.1633, 0.3609, 0.633], ["O", 0.8946, 0.1247, 0.6185], ["Er", 0.7567, 0.0381, 0.5247], ["O", 0.03, 0.6062, 0.6358]]}, "definitions": "The barrier for holes is the channel's valence edge less the insulator's, and that for electrons is the insulator's conduction edge less the channel's. By our own rule, the glass's valence edge passes over one filled level for every 20 anions, which in oxides usually puts it 0.2 to 0.7 eV under the highest, and with nitrogen can put it further. Its conduction edge passes over up to as many empty levels that are spread over fewer than ten atoms.", "run_times": ["r²SCAN and HSE06 on the channel's crystal in our DFT code (8 atoms): 322 s on 16 vCPUs (Intel Xeon).", "melt, quench and vibrations of the glass with PET-MAD, 6 runs (100 atoms): 1,440 to 1,552 s each on 4 vCPUs (AMD EPYC).", "r²SCAN relaxation of the glass in our DFT code, 6 runs (100 atoms): 125 to 453 s each on 16 vCPUs (AMD EPYC, Intel Xeon).", "levels of the glass in our DFT code, once with HSE06 and twice with dielectric-dependent PBE0, 6 runs (100 atoms): 222 to 669 s each on 16 vCPUs (AMD EPYC, Intel Xeon).", "melt and quench of the insulator on the channel with PET-MAD, 10 runs (240 atoms): 545 to 1,238 s each on 16 vCPUs (AMD EPYC, Intel Xeon).", "r²SCAN relaxation of the stack in our DFT code, 10 runs (240 atoms): 310 to 1,256 s each on 16 vCPUs (Intel Xeon)."]}